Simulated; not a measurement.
{"what": "The least recoil energy that knocks F off a surface, as in sputtering and in the ion step of plasma atomic layer etching", "surface": "amorphous HfO₂ with 6.7 OH per nm², then modified (added HF: 1 in the cell, or 0.8 per nm²)", "kick": "It's given to the F atom, along the outward normal.", "series": "Other records change the material, its ending, the modifier, its coverage, the kicked atoms or the angle.", "method": "Born–Oppenheimer molecular dynamics in plane-wave PAW DFT, with r²SCAN in VASP, a cutoff of 400 eV and no dipole correction. It has Γ alone, Gaussian smearing of 0.08 eV, whose free energy it follows, and the PAW files F, H, Hf_pv and O.", "search": "The kicked atoms are given one common velocity, and the rest start still, at 0 K. Velocity Verlet moves them on VASP's forces, with no thermostat and a time step that keeps each move under about 0.1 Å. As bonds stretch, the electrons are solved again from spin-polarised starts, and a lower state is taken. A trial near the threshold then goes back to about where that state became the lower. The energy that it still gains is added to the outward motion of the kicked atoms and their ligands. A trial ends once the leading atom has turned back, or has come clear, with whatever it carries, by 2.5 Å more than the covalent radii's sum and at least 4 Å, or by 0.8 Å less once it's over the whole slab and pulled by under 0.2 eV/Å. One that does neither in 1.6 ps or 700 steps, or that nears the slab's next image, counts as not leaving. One that is clear counts as leaving if it has energy to spare. That is its kinetic energy along the normal, less the binding that remains and the numerical drift of the total energy, of which a hot molecule, or one with atoms that weren't kicked, is charged only its rise's share. The binding comes from the slab and the fragment calculated apart, each neutral and as it stands. Kicks are tried until one that takes it off and one that doesn't lie within 6%. That assumes that a stronger kick never does less, which can fail where the atom runs into others or can take them with it. Where that seemed likely, a weaker kick was tried too.", "limits": "This is one site and one direction, and counts only the first flight. What leaves is taken to be neutral, and the electrons stay in their lowest state that was found. Their total spin is free to change, which a real flight may be too quick for, and would then cost more. There are no vibrations, which would spread the threshold, and no spin–orbit coupling, which would lower it for a heavy open-shell atom. It isn't the ion energy at which sputtering begins, since an ion passes on only part of its energy, and that has to be turned outwards.", "check_against_measurements": "Three thresholds in r²SCAN were checked against electron-beam damage. A threshold's largest part is the energy to free an atom, which was checked by 24 elements' cohesive energies, without zero-point or spin–orbit terms. In r²SCAN those are a mean of 0.36 eV (6%) off, and the differences between elements 0.51 eV (25%), of which 94% have the right sign. The three thresholds meet the marks that were set beforehand, and those differences miss theirs, of 20%. Neither check has a surface of this sort, so it's unchecked.", "slab": "Hf₂₈FH₁₅O₆₃, over 119 Å². The slab was cut from a glass that the learned potential PET-MAD-S 1.6 quenched from the melt, and that r²SCAN+rVV10 relaxed to zero stress. Its lower part is held, and carries three split water molecules. That potential placed the water, and annealed the slab, and r²SCAN+rVV10 then chose among several forms. Of the surface before its modification: This is one patch of 1.2 nm² of one glass, whose sites differ from each other and from other patches'. The modified layer is the lowest, in r²SCAN+rVV10 in our DFT code, of those that learned potentials proposed after 3,962 trial structures. A plasma leaves a layer that is less ordered, and often thicker. Its lattice is r²SCAN+rVV10's, from our DFT code. Its free atoms were relaxed in r²SCAN in VASP, to a largest force of 0.02 eV/Å.", "threshold_in_r²SCAN": {"eV": 8.5, "between_eV": [8.44, 8.904], "found": "where the spare energy vanishes, by interpolation", "the_F_leaves_just_above_it_as": "F", "ratio_to_the_frozen_removal_energy": 1.16}, "doubts": ["Some of these results are doubtful; see the notes after them."], "the_kicked_atoms": {"about": "In r²SCAN, before the kick. Bonds are judged by distance, up to 1.25 times the covalent radii's sum, but none is counted between a compound's cations, and only one for an H on a non-metal. Bader's charges scatter by about 0.1 e between like atoms.", "kicked_mass_Da": 19.0, "depth_of_the_F_under_the_highest_atom_Å": 0.48, "bonds_to_the_rest_Å": {"F–Hf": [1.97]}, "Bader_charges_e": {"the_kicked_F": -0.75, "mean_of_the_atoms_that_hold_it": {"Hf": 2.69}}, "the_slab's_gap_on_these_k_points_eV": 4.37}, "frozen_removal_energy": {"about": "The energy to take the kicked atoms far away with every atom frozen, theirs and the slab's, as single points on the r²SCAN structure. The slab and the free atoms are each neutral, and each the lowest that a few starting spins led to. The other methods start from r²SCAN's electronic states, and only rVV10 has long-range dispersion. Nothing relaxes, so it's more than a desorption energy.", "eV": {"r²SCAN": 7.36, "r²SCAN+rVV10": 7.39, "PBEsol": 7.61, "RPBE": 6.96, "HSE06": 7.16}, "the_methods": "agree that it costs energy", "spread_eV": 0.65, "spread_%_of_r²SCAN's": 8.8, "moments_in_r²SCAN_μB": {"free F": 1, "the slab that is left": 1.0}}, "trials_in_r²SCAN": [{"kick_eV": 8.44, "outcome": "F comes clear, but would fall back", "after_fs": 72, "steps_calculated": 54, "highest_rise_Å": 4.61, "kinetic_energy_along_the_normal_eV": 2.39, "binding_that_remains_eV": 2.35, "spare_eV": -0.07, "gained_by_changes_of_spin_state_eV": 0.02, "drift_of_the_total_energy_%_of_the_kick": 1.3}, {"kick_eV": 8.904, "outcome": "F leaves", "after_fs": 65, "steps_calculated": 51, "highest_rise_Å": 4.48, "kinetic_energy_along_the_normal_eV": 2.91, "binding_that_remains_eV": 2.31, "spare_eV": 0.5, "gained_by_changes_of_spin_state_eV": 0.02, "drift_of_the_total_energy_%_of_the_kick": 1.1}, {"kick_eV": 10.6, "outcome": "F leaves", "after_fs": 51, "steps_calculated": 47, "highest_rise_Å": 4.19, "kinetic_energy_along_the_normal_eV": 4.78, "binding_that_remains_eV": 2.34, "spare_eV": 2.3, "gained_by_changes_of_spin_state_eV": 0.02, "drift_of_the_total_energy_%_of_the_kick": 1.2}], "the_slowest_flight_that_left": {"about": "In r²SCAN, after the kick of 8.904 eV. The rise, the kinetic energy and the pull are along the normal, for the centre of mass of the kicked atoms with any ligands that hung on them, less any that have broken away. Their moment is that within the PAW spheres, which hold only part of it.", "columns": ["fs", "rise_Å", "kinetic_energy_eV", "the_cell's_potential_energy_eV", "pull_back_eV_per_Å", "moment_μB"], "rows": [[5.79, 0.54, 7.87, 1.06, 2.64, 0.0], [12.06, 1.07, 6.53, 2.34, 2.22, 0.0], [17.75, 1.52, 5.65, 3.13, 1.76, 0.0], [25.09, 2.05, 4.8, 3.88, 1.38, 0.0], [33.0, 2.59, 4.17, 4.46, 1.06, 0.0], [39.98, 3.03, 3.76, 4.83, 0.83, 0.0], [48.78, 3.56, 3.36, 5.12, 0.71, 0.0], [57.78, 4.07, 3.09, 5.4, 0.43, 0.22]], "hardest_pull_eV_per_Å": 2.66, "at_a_rise_of_Å": 0.63, "as_F_comes_clear": {"angle_from_the_normal_deg": 13, "kinetic_energy_of_its_sideways_motion_eV": 0.15, "kinetic_energy_of_the_slab_eV": 0.38, "largest_move_of_an_atom_of_the_slab_Å": 0.45}}, "least_energy_of_a_particle_that_could_give_the_kick": {"about": "By the kinematics of one elastic head-on collision, from the r²SCAN threshold. They hold only for one direct hit from behind the atom, as by an electron that has crossed a thin foil, and aren't thresholds for a plasma's ions.", "an_ion_eV": {"He": 14.8, "Ne": 8.51, "Ar": 9.73, "Kr": 14.1, "Xe": 19.2}, "an_electron_keV": 68.9}, "tests_of_the_method": {"The frozen removal energy in r²SCAN on a shifted 2×2 mesh": {"eV": 7.37, "difference_eV": 0.01, "difference_%": 0.1}}, "structure": {"about": "In Å, with atoms counted from 0.", "cell": [[11.045, 0.0, 0.0], [-0.301, 10.819, 0.0], [0.0, 0.0, 27.4]], "symbols": ["O", "O", "O", "Hf", "Hf", "O", "O", "O", "Hf", "O", "Hf", "Hf", "O", "O", "O", "O", "O", "Hf", "O", "Hf", "Hf", "O", "O", "O", "O", "O", "O", "Hf", "O", "O", "Hf", "O", "Hf", "Hf", "O", "Hf", "O", "O", "O", "Hf", "O", "H", "H", "O", "H", "H", "O", "H", "H", "O", "Hf", "O", "O", "O", "O", "O", "Hf", "Hf", "O", "O", "Hf", "O", "O", "Hf", "O", "O", "O", "O", "Hf", "O", "Hf", "O", "Hf", "O", "O", "O", "O", "Hf", "O", "Hf", "O", "Hf", "Hf", "O", "O", "O", "O", "Hf", "O", "O", "O", "O", "Hf", "O", "H", "O", "O", "H", "O", "H", "H", "H", "H", "F", "H", "H", "H"], "positions": [[4.261, 1.958, 4.916], [9.528, 8.735, 4.066], [10.165, 4.413, 4.75], [1.026, 4.792, 4.981], [-0.088, 9.996, 4.558], [4.146, 7.474, 2.655], [6.901, 8.256, 4.61], [1.971, 3.436, 3.627], [3.057, 7.979, 4.209], [5.046, 4.194, 6.951], [2.333, 1.742, 4.914], [5.618, 2.347, 6.356], [9.872, 0.572, 5.287], [7.57, 2.533, 5.751], [1.544, 9.102, 3.87], [0.983, 5.385, 6.872], [2.018, 6.307, 4.3], [8.725, 8.243, 5.782], [9.403, 6.454, 6.39], [8.717, 4.309, 6.109], [5.617, 9.168, 6.042], [10.53, 9.066, 6.431], [4.279, 2.08, 8.061], [5.564, 0.263, 6.567], [1.72, 0.124, 5.932], [3.958, 7.954, 6.117], [6.887, 7.56, 6.973], [8.797, 1.012, 6.78], [7.66, 9.826, 6.836], [9.74, 2.813, 7.216], [-0.152, 6.857, 7.828], [7.726, 4.499, 7.956], [0.732, 10.249, 7.7], [0.517, 3.438, 7.92], [1.548, 3.061, 6.13], [6.206, 5.764, 7.69], [1.466, 8.172, 7.661], [6.846, 1.814, 8.203], [5.192, 9.052, 8.168], [3.387, 7.977, 8.179], [6.962, 5.309, 5.578], [6.879, 6.044, 4.958], [6.892, 8.544, 3.691], [1.034, 0.885, 3.479], [0.503, 1.544, 3.021], [2.618, 3.776, 3.006], [4.565, 9.685, 4.312], [4.377, 10.627, 4.22], [3.936, 6.808, 2.0], [4.184, 6.145, 8.35], [4.039, 3.94, 8.795], [9.411, 8.11, 8.809], [9.96, 0.192, 8.256], [10.294, 5.049, 8.603], [5.79, 4.364, 9.595], [2.779, 10.186, 8.567], [5.156, 0.307, 8.641], [7.379, 8.69, 8.748], [0.986, 1.495, 8.349], [3.83, 2.762, 10.601], [7.433, 3.17, 9.59], [-0.044, 3.154, 10.184], [0.413, 6.853, 9.918], [4.156, 4.951, 13.093], [6.792, 6.878, 9.443], [0.435, 9.918, 9.724], [4.452, 0.106, 10.538], [6.695, 10.458, 9.483], [10.758, 1.073, 9.986], [8.299, 4.731, 10.837], [10.272, 5.148, 10.586], [8.831, 1.776, 10.299], [2.251, 10.1, 10.741], [2.066, 4.071, 9.139], [6.469, 1.921, 10.978], [7.89, 8.731, 10.876], [2.996, 8.103, 10.244], [10.153, 8.624, 10.743], [5.774, 5.643, 11.881], [7.505, 6.663, 11.339], [5.411, 3.203, 13.181], [7.831, 0.206, 11.135], [4.719, 1.582, 11.927], [1.525, 1.216, 11.069], [9.555, 10.528, 11.354], [6.145, 10.96, 12.7], [0.784, 4.988, 11.833], [1.896, 3.328, 11.064], [9.528, 6.848, 11.596], [3.21, 5.172, 11.317], [3.079, 10.821, 12.678], [0.969, 8.627, 11.85], [1.924, 6.824, 11.383], [2.98, 6.799, 13.19], [2.855, 7.316, 13.991], [2.943, 3.02, 12.939], [7.21, 7.324, 13.29], [5.6, 5.18, 11.004], [5.525, 5.977, 14.423], [5.902, 10.127, 13.129], [7.94, 7.765, 13.736], [2.581, 2.946, 13.834], [2.403, 10.984, 13.347], [3.347, 4.683, 14.874], [6.291, 6.612, 14.065], [5.314, 6.059, 15.358], [6.355, 3.387, 13.09]], "held_atoms": [0, 1, 2, 3, 4, 5, 6, 7, 8, 9, 10, 11, 12, 13, 14, 15, 16, 17, 18, 19, 20, 21, 22, 23, 24, 25, 26, 27, 28, 29, 30, 31, 32, 33, 34, 35, 36, 37, 38, 39, 40, 41, 42, 43, 44, 45, 46, 47, 48], "kicked_atoms": [103], "direction_of_the_kick": [0, 0, 1], "moves_of_over_0.2_Å_by_the_end_of_the_trial_at_8.904_eV": {"O 93": [-0.18, -0.25, 0.23], "H 94": [-0.14, -0.22, 0.22], "O 95": [-0.18, 0.33, 0.24], "O 96": [-0.15, -0.19, 0.07], "O 98": [-0.19, -0.06, 0.35], "H 100": [-0.19, -0.14, 0.08], "H 101": [-0.29, 0.21, 0.17], "F 103": [0.49, 0.22, 4.48], "H 104": [-0.17, -0.14, 0.34], "H 105": [-0.06, -0.21, 0.37]}}, "notes_on_the_results": {"doubts": ["At 8.44 eV much binding remained where the trajectory stopped, 2.35 eV (28% of the kick). That usually means that the fragment still shares charge with the slab, which r²SCAN exaggerates. Any further loss to the slab is neglected.", "At 8.904 eV much binding remained where the trajectory stopped, 2.31 eV (26% of the kick). That usually means that the fragment still shares charge with the slab, which r²SCAN exaggerates. Any further loss to the slab is neglected."]}, "run_times": ["r²SCAN relaxation in VASP (107 atoms): 747 s on 32 vCPUs (AMD EPYC).", "single point in VASP (r²SCAN), 7 runs (106 to 107 atoms): 111 to 630 s each on 32 vCPUs (AMD EPYC, Intel Xeon).", "single points of a free atom or molecule in VASP, in several spin states (r²SCAN) (1 atoms): 45 s on 16 vCPUs (AMD EPYC).", "a leg of a r²SCAN trajectory in VASP, 5 runs (107 atoms): 2,719 to 4,788 s each on 32 vCPUs (AMD EPYC, Intel Xeon).", "single points in VASP (r²SCAN, r²SCAN+rVV10, PBEsol, RPBE), 2 runs (106 to 107 atoms): 219 to 422 s each on 32 vCPUs (AMD EPYC, Intel Xeon).", "single points of a free atom or molecule in VASP, in several spin states (r²SCAN, r²SCAN+rVV10, PBEsol, RPBE) (1 atoms): 59 s on 16 vCPUs (AMD EPYC).", "r²SCAN single point in VASP, with Bader's charges by critic2 (107 atoms): 133 s on 32 vCPUs (AMD EPYC).", "single points in VASP (r²SCAN, HSE06), 2 runs (106 to 107 atoms): 1,116 to 1,338 s each on 32 vCPUs (AMD EPYC, Intel Xeon).", "single points of a free atom or molecule in VASP, in several spin states (r²SCAN, HSE06) (1 atoms): 47 s on 16 vCPUs (AMD EPYC)."]}